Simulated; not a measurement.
{"formula": "Ti5Sb3", "space_group": "Pnma", "property": "altermagnetism and spin splitting", "method": {"name": "r²SCAN", "program": "dft", "known_error": "Its classing of a given order agreed with a second analysis for all 137 antiferromagnets in our tests, so it is as sure as the calculated order and structure."}, "notes": ["The values leave out spin–orbit coupling."], "caution": "Some of these results are doubtful; see the notes after them.", "structure": {"cell": {"a": 10.233, "b": 8.322, "c": 7.193}, "sites": [["Ti", "4c", 0.0046, 0.25, 0.0224], ["Ti", "4c", 0.2368, 0.25, 0.32], ["Ti", "4c", 0.2801, 0.25, 0.8291], ["Ti", "8d", 0.0589, 0.0632, 0.7059], ["Sb", "4c", 0.4748, 0.25, 0.0893], ["Sb", "8d", 0.177, 0.5089, 0.0671]], "relaxed_in": "r²SCAN", "starting_structure": "a measured one from the Crystallography Open Database"}, "values": {"is_altermagnet": false, "largest_spin_moment_within_a_sphere_μB": 0.48, "best_other_order_less_best_altermagnet_meV_per_magnetic_atom": -2.1}, "ground_state": {"method": "r²SCAN", "program": "dft", "energy_above_hull_meV_per_atom": 0, "magnetic_order": "antiferromagnetic", "kind_of_order_is_decided_in_this_method": false}, "notes_on_the_results": {"notes": ["In the calculated order, spins are parallel out to 3.14 Å, and opposed in all of the Ti3–Ti4 pairs at 3.26 Å and in half of the Ti1–Ti4 pairs at 3.32 Å. That leaves out the Ti atoms with smaller moments. An element's sites are numbered as they come in the structure. The real crystal's pattern can be another.", "It isn't an altermagnet, since a translation takes one spin's atoms to the other's, which makes the two spins' bands the same at every k-point. Of the orders that were searched, the best altermagnet lies within 4 meV per magnetic atom of it, which is too close to rank. That compares the best order of each sort on the structure and k-points of the search's rougher runs, and so leaves out what each gains by relaxing.", "The remaining notes are on the crystal's structure and ground state.", "Learned potentials relaxed some other structures of this formula and put them higher, and DFT didn't calculate them, so one may still be lower.", "The magnetic order is undecided, since the lowest states are too close to rank with confidence. DFT often gives a metal weak moments that the real one lacks, so this one's may not be real.", "In its magnetic order, a distortion strains the crystal by up to 0.3% and shifts atoms by up to 0.04 Å, which is averaged out in the structure that is given."]}}